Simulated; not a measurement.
{"formula": "Sc4Rh2PtIn", "space_group": "R-3m", "property": "relaxed structure and formation energy", "method": {"name": "r²SCAN", "program": "dft", "known_error": "On alloys and other crystals with few anions or none in our tests, it missed measured formation enthalpies by 0.05 eV per atom and volumes by 1.5% on average. Its competing phases and elements may have used any of our builds. Put on one zero, their energies agreed within 0.13 meV per atom in nine of ten, but about one magnetic run in fifty ended in another state."}, "notes": ["A learned potential took the relaxation's first steps, and DFT finished it. No distortion of lower symmetry was looked for, except any that an order of spins or orbitals brings, so the crystal may be unstable against one.", "The values with spin–orbit coupling rest on a further run, with no atom moved. All the others leave it out.", "The hull is built from a list of measured and predicted phases of these elements, in the same method. Most of those were relaxed by a learned potential and then loosely by DFT, which in a few left the potential's cell as it was.", "In our tests the cohesive energies of 22 transition metals missed by 0.4 eV per atom on average, and a compound carries its elements' errors in proportion.", "The states at the Fermi level are averaged over about 0.1 eV.", "A label such as Sc1 counts that element's sites, in the structure's order.", "The formation energy is relative to hcp Sc (ferromagnetic in r²SCAN, unlike the real metal; the moments lower that metal by about 40 meV per Sc atom), fcc Rh, fcc Pt and tetragonal In.", "Our list of phases has no other structure of this formula, so none was compared."], "values": {"formation_energy_eV_per_atom": -0.933, "energy_above_hull_meV_per_atom": 93, "cohesive_energy_eV_per_atom": 5.32, "band_gap_eV": 0.0, "states_at_fermi_level_per_eV_per_atom": 0.55, "unenhanced_sommerfeld_coefficient_mJ_per_K2_per_mol_of_atoms": 1.3, "density_g_per_cm3": 7.91, "volume_Å3_per_atom": 18.25, "magnetic_order": "none", "formation_energy_with_spin_orbit_eV_per_atom": -0.929, "band_gap_with_spin_orbit_eV": 0.0, "states_at_fermi_level_with_spin_orbit_per_eV_per_atom": 0.54, "dimensions_of_bonding": 3, "is_polar": false, "nearest_neighbours_Å": {"Sc–Pt": 2.74, "Sc–Rh": 2.8, "Sc–In": 2.92}, "neighbours": {"Sc1": "1 Pt at 2.74 Å, 4 Rh (3 at 2.82 and 1 at 3.02 Å), 3 In at 2.92 Å and 6 Sc (3 at 3.29 and 3 at 3.49 Å)", "Sc2": "4 Rh (1 at 2.80 and 3 at 2.91 Å), 3 Pt at 2.83 Å, 1 In at 2.99 Å and 6 Sc (3 at 3.20 and 3 at 3.29 Å)", "Rh": "8 Sc at 2.80 to 3.02 Å and 3 In at 3.31 Å", "Pt": "8 Sc (2 at 2.74 and 6 at 2.83 Å) [cube]", "In": "8 Sc (6 at 2.92 and 2 at 2.99 Å) and 6 Rh at 3.31 Å"}, "shortest_distances_of_other_pairs_Å": {"Rh–Pt": 3.33}, "lowest_mixture_of_other_formulas": [{"formula": "ScRh", "space_group": "Pm-3m", "share_of_atoms": 0.444, "formation_energy_eV_per_atom": -1.075, "structure_is_from": "the Materials Project"}, {"formula": "Sc11Pt4In9", "space_group": "Cmmm", "share_of_atoms": 0.333, "formation_energy_eV_per_atom": -0.869, "structure_is_from": "Alexandria"}, {"formula": "Sc4RhPt2", "space_group": "R-3m", "share_of_atoms": 0.194, "formation_energy_eV_per_atom": -1.144, "structure_is_from": "Alexandria"}, {"formula": "ScPt", "space_group": "Cmcm", "share_of_atoms": 0.028, "formation_energy_eV_per_atom": -1.32, "structure_is_from": "OQMD"}], "energy_above_that_mixture_meV_per_atom": 93}, "structure": {"cell": {"a": 4.678, "c": 23.105}, "sites": [["Sc", "6c", 0, 0, 0.1187], ["Sc", "6c", 0, 0, 0.3704], ["Rh", "6c", 0, 0, 0.2493], ["Pt", "3a", 0, 0, 0], ["In", "3b", 0, 0, 0.5]], "relaxed_in": "r²SCAN", "before_relaxation": {"source": "a calculated one from the Alexandria database", "space_group": "R-3m", "cell": {"a": 4.7, "c": 23.232}, "sites": [["Sc", "6c", 0, 0, 0.1186], ["Sc", "6c", 0, 0, 0.3703], ["Rh", "6c", 0, 0, 0.2488], ["Pt", "3a", 0, 0, 0], ["In", "3b", 0, 0, 0.5]]}}, "notes_on_the_results": {"notes": ["The ScPt in the mixture lies 15 meV per atom below a measured form, which is in space group Pm-3m (COD 1523662).", "No lower state came from starting with parallel or opposed spins. The first, coarse run had moments, which died in the relaxation."]}, "run_times": {"relaxation_and_ground_state": ["The learned potential PET-MAD, first guess at the structure, which DFT may not use (8 atoms): 11 s on 4 vCPUs (AMD EPYC).", "r²SCAN single point, 9 runs: from 6 s (8 atoms, 256 k-points, light settings) to 27 s (16 atoms, 128 k-points, spin-polarised, light settings) on 4 vCPUs, summing to 2.7 min.", "r²SCAN single point, 2 runs (16 atoms, 128 k-points, spin-polarised, light settings): 17 s each on 16 vCPUs (AMD EPYC).", "r²SCAN relaxation, 2 runs (8 atoms, 256 k-points, spin-polarised, 6 steps): 14 s each on 16 vCPUs.", "r²SCAN single point with band energies (8 atoms, 338 k-points, bands at 154 k-points): 50 s on 4 vCPUs (Intel Xeon).", "r²SCAN single point with density of states (8 atoms, 108 k-points, 864-point k-mesh for the density of states): 29 s on 4 vCPUs (Intel Xeon).", "r²SCAN+SOC single point with density of states (8 atoms, 108 k-points, 864-point k-mesh for the density of states): 18 s on 16 vCPUs (AMD EPYC).", "Together these used 38 vCPU-minutes."]}}